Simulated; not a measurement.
{"property": "how strain changes a hop's barrier", "host": "polar orthorhombic HfO2", "formula": "HfO2", "defect": "an interstitial In", "symbol": "In_i", "method": "Plane-wave PAW DFT, in a supercell of 144 sites with one k-point away from Γ, Gaussian smearing of 0.01 eV and no symmetry, at 0 K and without vibrations, dispersion or spin–orbit coupling. The starts are the lowest form and the highest saddle of the lowest path for long-range travel that a search with elastic bands had found in r²SCAN, without strain and with an older build. r²SCAN relaxed the atoms to 0.005 eV/Å without strain, and to 0.01 at each strain of the series. The saddle, to twice those forces, came from a minimum-mode search that tested its curvature and order once but not its ends, and was mostly followed by relaxations across that mode and our own Newton steps along it. HSE06 and PBEsol each moved the atoms again, without strain. Each method has its own lattice and elastic constants, and its cutoff's middle is 570 eV in r²SCAN, 510 eV in HSE06 and 510 eV in PBEsol. Each relaxed cell was searched for lower electronic states. A strained one starts from the unstrained structure and magnetic order, so another form may come lower under strain. Dipoles come from the stress less the perfect supercell's, averaged over the defect's own symmetry. Charged formation energies have Kumagai and Oba's correction, with r²SCAN's static permittivity and its slope in the strain. Their dipoles take the band edge's own slope, in place of the program's estimated offset. A barrier is a plain difference of energies.", "known_error": "This kind missed its check against measurements. The main methods missed five measured migration volumes, all small, by 93% of their mean size on average. Only one was in a host with a gap, germanium, where r²SCAN has the right sign but over twice the size. No saddle's anisotropy was checked. A migration volume can depend on the supercell's size, mostly in oxides and Ge. In r²SCAN a larger supercell changed 13 of 77 migration volumes by over 10% and 0.5 Å³, with a median of 19% among those. Ten of them were among the 32 in oxides, and two among the five in Ge.", "definitions": "Strain and stress are positive in tension. The conventional cell's a lies along x and its b in the plane of x and y, and tensors are listed as xx, yy, zz, yz, xz and xy. The elastic dipole is minus the formation energy's slope in the strain, with the atoms' chemical potentials fixed. The relaxation volume is that energy's slope in the pressure, where 1 Å³ is 6.24 meV/GPa. It's the crystal's change of volume at a fixed number of sites. An atom's listed neighbours are only its nearest, and may leave out bonds that are over about a tenth longer. A charged defect's values depend on where its electrons go, and have the Fermi level tied to the valence band's top unless they name the conduction band. Where a strain splits either edge, dipoles and slopes take its mean. The barrier is the saddle's energy over the lowest form's, which needn't lie beside it, and leaves out the defect's formation. The migration dipole is the saddle's less the mean over the lowest form's orientations, and a positive migration volume means that pressure raises the barrier. Under biaxial strain the crystal is a film on the named plane with a free face, and under uniaxial stress a bar along the named direction with free sides, both by linear elasticity.", "notes": ["The search for this path had a lower r²SCAN barrier in a larger supercell, so the barrier here, and any rate from it, probably depends on the cell's size.", "In the search its energy depended noticeably on the supercell's size.", "This charge needn't be the stable one at a given Fermi level.", "Without strain, one such path runs only along one line, or any equivalent one, and the search found none as low that spreads further.", "The series has no value for the saddle at a biaxial strain of -2%, since the search left this saddle."], "host_crystal": {"space_group": "Pca2_1", "a_b_c_Å": {"r²SCAN": [5.246, 5.03, 5.059], "HSE06": [5.245, 5.034, 5.061], "PBEsol": [5.228, 5.018, 5.042]}, "volume_per_atom_Å3": {"r²SCAN": 11.12, "HSE06": 11.14, "PBEsol": 11.02}, "bulk_modulus_GPa": {"r²SCAN": 223, "HSE06": 222, "PBEsol": 222}, "elastic_constants_in_r²SCAN_GPa": {"C11": 391, "C12": 149, "C13": 112, "C22": 419, "C23": 134, "C33": 411, "C44": 98, "C55": 94, "C66": 138}, "band_gap_eV": {"r²SCAN": 4.94, "HSE06": 6.09, "PBEsol": 4.34}, "gap_under_pressure_meV_per_GPa": {"r²SCAN": 11.1, "HSE06": 8.8, "PBEsol": 11.4}}, "lowest_form": {"charge": 3, "net_spin_μB": 0, "structure_in_r²SCAN": {"point_group_within_0.1_Å": "1", "in_words": "One In lies between the sites, with 6 O at 2.00 to 2.17 Å and 4 Hf at 2.75 to 2.83 Å. The host's other largest moves are Hf by 0.47 Å, O by 0.44 Å, Hf by 0.44 Å and O by 0.41 Å.", "nearest_atoms_Å": ["In 0.00 0.00 0.00", "O 1.32 1.02 -1.11", "O -1.27 -1.37 0.84", "O -0.15 1.45 1.52", "O -0.55 -1.29 -1.58", "O 1.40 -1.33 0.96", "O -1.43 1.39 -0.86", "Hf -2.73 -0.20 -0.20", "Hf 0.39 2.77 -0.29", "Hf 0.77 -0.03 2.70", "Hf 0.31 -2.81 -0.17"]}, "Bader_charges_and_volumes_in_r²SCAN": "In +1.84 e and 9.8 Å³; the perfect host's Hf +2.74 e and 9.8 Å³; the perfect host's O -1.37 e and 11.8 Å³", "elastic_dipole_eV": {"r²SCAN": [49.2, 28.5, 31.0, 3.1, 4.5, 1.4], "HSE06": [51.0, 28.4, 32.0, 3.0, 4.2, 1.4], "PBEsol": [41.6, 25.9, 27.6, 2.7, 5.1, 1.7]}, "relaxation_volume_Å3": {"r²SCAN": 26.4, "HSE06": 27.5, "PBEsol": 22.9}, "relaxation_volume_with_the_Fermi_level_at_the_conduction_band_Å3": {"r²SCAN": 31.8, "HSE06": 31.7, "PBEsol": 28.4}}, "saddle": {"charge": 3, "net_spin_μB": 0, "structure_in_r²SCAN": {"point_group_within_0.1_Å": "1", "in_words": "One In lies between the sites, with 3 O at 1.98 to 2.10 Å, 3 O at 2.32 to 2.35 Å and 2 Hf at 2.59 to 2.61 Å. One O has 1 In at 1.98 Å and 3 Hf at 2.08 to 2.18 Å, and lies 0.85 Å from a site of O, which in the perfect crystal has 4 neighbours at a mean 2.18 Å. The host's other largest moves are Hf by 0.83 Å, O by 0.67 Å, O by 0.51 Å and Hf by 0.47 Å.", "nearest_atoms_Å": ["O -0.34 0.88 -0.29", "In 0.34 -0.88 0.29", "O 1.24 -2.51 0.96", "Hf -0.84 1.93 1.43", "O -1.58 -1.63 0.66", "Hf -1.49 -0.48 -1.52", "Hf 1.41 1.78 -1.21", "O 0.60 0.24 2.31", "O -0.20 -2.15 -1.58", "O 2.35 0.32 0.01", "Hf 2.48 -0.84 1.75"]}, "Bader_charges_and_volumes_in_r²SCAN": "In +1.80 e and 10.7 Å³; O -1.29 e and 9.8 Å³", "elastic_dipole_eV": {"r²SCAN": [52.3, 27.2, 32.8, -5.8, 17.4, 0.2], "HSE06": [53.4, 26.9, 34.2, -5.3, 18.0, 0.3], "PBEsol": [47.8, 25.7, 29.8, -5.8, 15.8, 0.3]}, "relaxation_volume_Å3": {"r²SCAN": 27.4, "HSE06": 28.4, "PBEsol": 24.9}, "relaxation_volume_with_the_Fermi_level_at_the_conduction_band_Å3": {"r²SCAN": 32.7, "HSE06": 32.6, "PBEsol": 30.4}}, "hop": {"largest_moves_between_its_ends": "In by (1.6, 0.0, -2.5) Å", "barrier_eV": {"r²SCAN": 2.4, "HSE06": 2.51, "PBEsol": 2.25}, "migration_dipole_eV": {"r²SCAN": [3.2, -1.2, 1.9, -5.8, 17.4, 0.2], "HSE06": [2.5, -1.5, 2.3, -5.3, 18.0, 0.3], "PBEsol": [6.3, -0.1, 2.2, -5.8, 15.8, 0.3]}, "migration_volume_Å3": {"r²SCAN": 1.0, "HSE06": 0.9, "PBEsol": 2.1}, "slopes_of_the_barrier": {"meV_per_%_of_biaxial_strain": {"(0 0 1)": {"r²SCAN": -8, "HSE06": 3, "PBEsol": -47}}, "meV_per_%_of_strain_under_uniaxial_stress": {"[1 0 0]": {"r²SCAN": -32, "HSE06": -25, "PBEsol": -59}}}, "classical_rates_with_an_assumed_prefactor_of_1e13_per_s": {"at_400_°C": {"log10_of_hops_per_s": {"r²SCAN": -5.0, "HSE06": -5.8, "PBEsol": -3.9}, "factor_at_1_GPa_of_pressure": {"r²SCAN": 0.89, "HSE06": 0.9, "PBEsol": 0.8}, "range_of_the_methods_in_decades": 1.9}}}, "agreement_of_the_methods": "Each of the defect's volumes and slopes has 3 methods. Of the 7 that aren't close to zero, they differ on the sign of 1 (the biaxial slope for the barrier on (0 0 1)), and their range is a median 17% of the largest size.", "series_in_r²SCAN": {"hydrostatic_pressure": {"volume_change_%": [-1.5, 0.0, 1.5], "pressure_GPa": [3.49, 0.0, -3.19], "lowest_form": {"mean_distance_from_In_to_its_6_nearest_O_Å": [2.099, 2.1, 2.103]}, "saddle": {"mean_distance_from_In_to_its_3_nearest_O_Å": [2.008, 2.019, 2.028]}, "barrier_eV": [2.438, 2.399, 2.39]}, "biaxial_strain_on_(0 0 1)": {"strain_%": [-2.0, -1.0, 0.0, 1.0, 2.0], "stress_GPa": [-10.48, -5.03, 0.0, 4.53, 8.4], "volume_change_per_unit_strain": 1.4, "lowest_form": {"mean_distance_from_In_to_its_6_nearest_O_Å": [2.112, 2.103, 2.1, 2.103, 2.108]}, "saddle": {"mean_distance_from_In_to_its_3_nearest_O_Å": [null, 2.014, 2.019, 2.027, 2.039]}, "barrier_eV": [null, 2.418, 2.399, 2.393, 2.37]}, "uniaxial_stress_along_[1 0 0]": {"strain_%": [-1.0, 0.0, 1.0], "stress_GPa": [-3.38, 0.0, 3.15], "volume_change_per_unit_strain": 0.52, "lowest_form": {"mean_distance_from_In_to_its_6_nearest_O_Å": [2.106, 2.1, 2.098]}, "saddle": {"mean_distance_from_In_to_its_3_nearest_O_Å": [2.016, 2.019, 2.022]}, "barrier_eV": [2.443, 2.399, 2.373]}}, "run_times": ["r²SCAN relaxation and search for lower states of the perfect supercell, in the DFT code (144 atoms): 171 s on 16 vCPUs (AMD EPYC).", "r²SCAN relaxation and search for lower states, in the DFT code (145 atoms): 170 s on 16 vCPUs (AMD EPYC).", "r²SCAN relaxations and searches for lower states under strain of the perfect supercell, in the DFT code, 3 runs (144 atoms): 252 to 462 s each on 16 vCPUs (AMD EPYC).", "r²SCAN relaxations and searches for lower states under strain, in the DFT code (145 atoms): 1,334 s on 16 vCPUs (AMD EPYC).", "r²SCAN saddle search and search for lower states, in the DFT code (145 atoms): 1,365 s on 16 vCPUs (Intel Xeon).", "r²SCAN saddle searches and searches for lower states under strain, in the DFT code (145 atoms): 6,202 s on 16 vCPUs (Intel Xeon).", "HSE06 relaxation and search for lower states of the perfect supercell, in the DFT code (144 atoms): 43 s on one H200.", "HSE06 relaxation and search for lower states, in the DFT code (145 atoms): 2,339 s on 16 vCPUs (Intel Xeon).", "HSE06 saddle search and search for lower states, in the DFT code (145 atoms): 3,323 s on 16 vCPUs (Intel Xeon).", "PBEsol relaxation and search for lower states of the perfect supercell, in the DFT code (144 atoms): 105 s on 8 vCPUs (AMD EPYC).", "PBEsol relaxation and search for lower states, in the DFT code (145 atoms): 545 s on 8 vCPUs (Intel Xeon).", "PBEsol saddle search and search for lower states, in the DFT code (145 atoms): 135 s on 8 vCPUs (AMD EPYC)."]}